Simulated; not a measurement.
{"kind": "the pinning of a ferroelectric domain wall by a point defect", "material": "GaN", "phase": "wurtzite (P6₃mc), whose non-polar parent has flat hexagonal layers. That phase is assumed, and needn't be the stable one, nor switch in practice", "condition": "on its own relaxed lattice", "wall": "180° wall on (10-10), the zigzag inversion boundary IDB*", "defect": "P in place of N, neutral", "site": "at (0.667, 0.333, 0) of the non-polar parent's cell", "method": "Plane-wave PAW DFT at 0 K, with no applied field and no zero-point energy, in our DFT code, whose builds are named with the runs below. The main method is r²SCAN+rVV10, on whose forces the structures were relaxed. The periodic cell has 216 sites and two walls, and is 25 Å long. Its vectors are held at the clean cell's, midway through a step. The defect repeats every 9.5 Å along the wall, one to 99 Å², and every energy is for that area. One wall was put at 4 places, 2.8 Å apart. At each, the defect began on its own site, wherever the switching had carried that, and its diffusion wasn't searched. Deep in a domain the defect lies 7.3 Å or more from either wall. Each time DFT relaxed it, the learned potential PET-MAD then relaxed 11 shaken copies, and DFT tried the lowest other forms that it found, and those from the wall's other places, if any. A wall's stated distance leaves out any slide or lean of under a fifth of a step. At its lowest place, the host's moves and any empty site count from a clean cell whose wall lies only about there, which can shift them by 0.1 Å or more. A climbing elastic band joins each place to the next. It began on the clean wall's path, and on another too where PET-MAD found a lower one from other orders of the moving rows. The wall was held flat, so that all the rows of atoms in one plane reverse together, and PET-MAD proposed the band's steps. A wall that moves row by row meets lower barriers. The values in r²SCAN, PBEsol, LDA and HSE06 are single points on the main method's structures, stretched to each one's own lattice, which tend to agree better than separate relaxations would. Our DFT code's energies are on a shifted 2×2×1 k-mesh, at a cutoff of 540 eV (510 in HSE06). Its search for lower electronic states was on for each of those points, which were closed shells, without spin.", "numerical_checks": "For 55 cases in AlN, GaN and ZnO, a cell of 1.5 or 2 times the area, with longer columns, changed 54 bindings by 0.012 eV on average (7% of their mean size, and 0.15 eV at most, though some under 0.04 eV rose by half or more), and one by 0.22 eV, or 46% (GaN's N vacancy with a charge of +3, which took another form in the wider cell). But the barrier through the defect, less the clean wall's, fell in 46 of the 47 that have one, on average by about 100% of its mean size, and in nine enough to change its sign. For three defects in PbTiO₃, at 2.25 times the area, those two changes were 27% and 87%. For six at HfO₂'s Pbca wall, at twice the area, they were 7% and 104%, and for a charged vacancy the second changed sign. At another of HfO₂'s (010) walls three bindings fell by 8 to 38%, most for a charged vacancy that had held the wall partway through a step. So barriers, and such bindings, hold only for the cell that is named. Other walls of fluorites, and the niobates, hadn't been compared so. In 16 cases VASP's bindings on the same structures differed by 4% on average. Three times as many shaken copies changed none of 15 defects in AlN, HfO₂ and PbTiO₃ by over 1 meV, but shakes can miss a lower form altogether. Only fluorites can have had such starts, and the method says if they did. ", "series": ["The 180° wall on (10-10), the zigzag inversion boundary IDB*, in GaN, on its own relaxed lattice, with a defect at (0.667, 0.333, 0) of the non-polar parent's cell, in a supercell of 216 sites, changing the defect"], "lab_check": "No measured barrier or binding energy was found, nor any directly measured wall energy, so those are unchecked. The main method met five of six marks on walls' structure and gap, which were set beforehand. At GaN's (10-10) wall one domain's Ga layers lie 7.5 pm along c from the other's N layers, against a measured 8 ± 1 (7% less), and the wall expands by 4.7 pm, against 0 ± 4, which is the miss (1.7% of the planes' spacing; Labat et al., doi:10.1021/acsnano.5b03857). That plane is lower than (11-20), as is seen. The gap there is unchanged within 0.4%, where luminescence suggests a fall of 0.55% (arXiv:1607.04036). That met its mark only barely, so small changes of a gap shouldn't be trusted. In GaN with 31% Sc, the steps between facing columns are 2% larger for the metals, and 15% smaller for N, than those imaged in a film that its authors modelled at that share (arXiv:2312.08645).", "frame": "The wall lies in the xy plane, with the domain A above it and B below, and a step moves it upwards, so that B grows. From the non-polar parent, A's cations are shifted against its anions towards +x, and B's towards −x, and at a 90° wall both towards +z as well. A row is a line of atoms along x.", "meanings": "The binding energy is how far the lowest of the wall's places lies below the defect deep in the domain that it prefers. It's about zero or negative for a defect that repels the wall. The highest climb is the largest rise from any place to a later one as the wall passes, where steps beyond those calculated are taken to have the clean barrier.", "binding_energy_eV": {"r²SCAN+rVV10": 0.018, "r²SCAN": 0.017, "PBEsol": 0.015, "LDA": 0.016, "HSE06": 0.018}, "energy_deep_in_B_less_that_deep_in_A_eV": {"r²SCAN+rVV10": 0.0, "r²SCAN": 0.0, "PBEsol": 0.0, "LDA": 0.0, "HSE06": 0.0}, "clean_wall's_barrier_eV": {"r²SCAN+rVV10": 3.439, "r²SCAN": 3.418, "PBEsol": 3.305, "LDA": 3.459, "HSE06": 3.425}, "barrier_of_the_step_through_the_defect_upwards_and_downwards_eV": {"r²SCAN+rVV10": [3.602, 3.533], "r²SCAN": [3.601, 3.516], "PBEsol": [3.445, 3.386], "LDA": [3.596, 3.541], "HSE06": [3.623, 3.537]}, "highest_climb_to_pass_the_defect_upwards_and_downwards_eV": {"r²SCAN+rVV10": [3.711, 3.729], "r²SCAN": [3.706, 3.723], "PBEsol": [3.555, 3.57], "LDA": [3.708, 3.724], "HSE06": [3.737, 3.755]}, "agreement": "Every method puts the defect's binding energy to the wall within 0.02 of zero. The methods agree on the sign of the barrier of the step through the defect, as the mean of its two directions, less the clean wall's, and span 29% of the largest value. The methods agree on the sign of the highest climb to pass the defect, in the harder direction, less the clean wall's barrier, and span 20% of the largest value.", "as_the_wall_passes": {"states": ["defect deep in A", "wall 4.6 Å below the defect", "top of band 1", "wall 1.8 Å below the defect", "top of band 2", "wall 0.9 Å above the defect", "top of band 3", "wall 3.7 Å above the defect", "defect deep in B"], "energies_eV": {"r²SCAN+rVV10": [0.0, 0.003, 3.491, 0.109, 3.711, 0.178, 3.497, -0.018, 0.0], "r²SCAN": [0.0, 0.003, 3.465, 0.106, 3.706, 0.19, 3.477, -0.017, 0.0], "PBEsol": [0.0, 0.002, 3.361, 0.109, 3.555, 0.168, 3.354, -0.015, 0.0], "LDA": [0.0, 0.002, 3.516, 0.112, 3.708, 0.167, 3.503, -0.016, 0.0], "HSE06": [0.0, 0.003, 3.472, 0.114, 3.737, 0.2, 3.499, -0.018, 0.0]}}, "in_r²SCAN+rVV10": {"clean_wall_energy_mJ_per_m2": 343, "single_domain": {"lattice_Å": {"a": 3.177, "c": 5.174}, "change_of_polarisation_as_the_wall_passes_by_Berry_phases_µC_per_cm2": 268.4}, "deep_in_A": {"P in place of N": {"distances_to_the_nearest_counter_ions_Å": [2.19, 2.19, 2.2, 2.21, 3.2], "Bader_charge": -1.11}, "furthest_move_of_a_host_atom": "Ga, by 0.28 Å"}, "deep_in_B": {"P in place of N": {"distances_to_the_nearest_counter_ions_Å": [2.19, 2.19, 2.2, 2.21, 3.2], "Bader_charge": -1.11}, "furthest_move_of_a_host_atom": "Ga, by 0.28 Å"}, "at_the_lowest_of_the_wall's_places": {"P in place of N": {"distances_to_the_nearest_counter_ions_Å": [2.19, 2.19, 2.21, 2.21, 3.2], "Bader_charge": -1.11}, "furthest_move_of_a_host_atom": "Ga, by 0.28 Å"}}, "from_the_last_filled_level_to_the_first_empty_one_on_the_k-mesh_deep_in_A_deep_in_B_and_at_the_lowest_place_eV": {"r²SCAN+rVV10": [3.15, 3.15, 3.13], "HSE06": [3.92, 3.93, 3.9], "with_the_walls_and_no_defect": {"r²SCAN+rVV10": 3.28, "HSE06": 4.11}}, "structure_in_r²SCAN+rVV10": {"about": "The atoms within 3.9 Å of the defect at the lowest of the wall's places, in Å from it.", "atoms": ["P 0.000 0.000 0.000", "Ga -0.734 1.769 -1.066", "Ga -0.734 -1.769 -1.066", "Ga 2.206 0.001 -0.034", "Ga -0.746 0.001 2.081", "Ga -3.201 0.001 -0.037", "N -0.012 -3.223 -0.031", "N -0.012 3.224 -0.030", "N -0.036 -1.624 2.790", "N -0.036 1.625 2.790", "N 2.658 0.000 1.858", "N -2.663 0.001 1.855", "N 2.658 -1.625 -0.974", "N 2.658 1.626 -0.974", "N -2.666 -1.627 -0.980", "N -2.665 1.628 -0.980", "N -0.012 -1.630 -2.855", "N -0.012 1.630 -2.854", "Ga 1.952 -1.579 2.706", "Ga 1.952 1.580 2.706", "Ga 1.936 -3.170 -0.045", "Ga -0.648 -3.173 1.820", "Ga 1.936 3.171 -0.045", "Ga -0.648 3.174 1.820", "Ga 1.941 -1.595 -2.784", "Ga 1.942 1.596 -2.784", "Ga -0.646 0.000 -3.709"]}, "run_times": ["r²SCAN+rVV10 relaxation of the unit cell in our DFT code, with starts or steps proposed by the learned potential PET-MAD, and its Berry phases (4 atoms): 25 s on 8 vCPUs (AMD EPYC).", "r²SCAN+rVV10 relaxations and elastic bands of a clean wall in our DFT code, with starts or steps proposed by the learned potential PET-MAD (36 atoms): 317 s on 8 vCPUs (AMD EPYC).", "r²SCAN+rVV10 single points in our DFT code, with a search for lower electronic states (36 atoms): 57 s on 8 vCPUs (AMD EPYC).", "r²SCAN+rVV10 relaxations and elastic bands of the clean wall in the defect's cell, in our DFT code, with starts or steps proposed by the learned potential PET-MAD (216 atoms): 1,372 s on 32 vCPUs (AMD EPYC).", "r²SCAN+rVV10 relaxations of the defect with the wall at one place, in our DFT code, with starts or steps proposed by the learned potential PET-MAD, 6 runs (216 atoms): 132 to 199 s each on 16 vCPUs (AMD EPYC).", "r²SCAN+rVV10 relaxations in our DFT code, where the defect's forms at the wall's places differed, from each other's: 11 s on 16 vCPUs (AMD EPYC).", "r²SCAN+rVV10 elastic bands of one step of the wall, in our DFT code, with starts or steps proposed by the learned potential PET-MAD, 3 runs (216 atoms): 1,364 to 2,735 s each on 16 vCPUs (AMD EPYC).", "r²SCAN+rVV10 single points in our DFT code, with a search for lower electronic states, 2 runs (216 atoms): 288 to 637 s each on 16 vCPUs (AMD EPYC).", "r²SCAN relaxation of the unit cell in our DFT code, with starts or steps proposed by the learned potential PET-MAD, and its Berry phases (4 atoms): 25 s on 8 vCPUs (AMD EPYC).", "r²SCAN single points in our DFT code, with a search for lower electronic states, 2 runs (216 atoms): 179 to 600 s each on 16 vCPUs (AMD EPYC, Intel Xeon).", "PBEsol relaxation of the unit cell in our DFT code, with starts or steps proposed by the learned potential PET-MAD, and its Berry phases (4 atoms): 22 s on 8 vCPUs (AMD EPYC).", "PBEsol single points in our DFT code, with a search for lower electronic states, 2 runs (216 atoms): 154 to 363 s each on 16 vCPUs (AMD EPYC).", "LDA relaxation of the unit cell in our DFT code, with starts or steps proposed by the learned potential PET-MAD, and its Berry phases (4 atoms): 28 s on 8 vCPUs (AMD EPYC).", "LDA single points in our DFT code, with a search for lower electronic states, 2 runs (216 atoms): 149 to 475 s each on 16 vCPUs (AMD EPYC).", "HSE06 relaxation of the unit cell in our DFT code, with starts or steps proposed by the learned potential PET-MAD (4 atoms): 28 s on 8 vCPUs (AMD EPYC).", "HSE06 single points in our DFT code, with a search for lower electronic states (216 atoms): 109 s on one H200.", "HSE06 single points in our DFT code, with a search for lower electronic states (216 atoms): 4,992 s on 32 vCPUs (AMD EPYC)."]}